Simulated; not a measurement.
{"formula": "MgZnS2", "space_group": "Pmc2_1", "property": "point defect", "of": {"defect": "Mg on Zn's site"}, "method": {"name": "r²SCAN supercell at one k-point, searched from several starting structures in PBEsol, corrected for its size, and set against HSE06's band edges", "program": "VASP 6.6.1, with our DFT code for the band edges and the permittivity, and pydefect 0.10.1 for the correction"}, "notes": ["Charges from +2 to −2 were calculated, in a supercell of 48 atoms whose images lie 10.1 Å apart. There, at one mean-value k-point, away from Γ, VASP relaxed 17 defect structures with PBEsol, and then, with r²SCAN, the best at each charge that the defect held. A relaxation stops, often at its first step in the second functional, once it is predicted to gain under 4 meV more in the first or 8 meV in the second, and that gain is counted. One that runs out of steps may have up to 50 meV left. The size correction (after Kumagai and Oba) uses a static permittivity of 7.1 to 7.6 by axis.", "An electron that might trap itself beside it wasn't sought. Only the nearest neighbours are listed, so longer bonds may be left out. HSE06 often makes so wide a gap too narrow, by a few tenths of an eV or, in the widest, by over 2 eV, so levels may lie further from one edge or both than is given, and one just inside the true gap may be missed. The edges' error also passes into the formation energies of charged states, and of those with a shallow or localised carrier.", "The remaining notes are on the crystal's structure and ground state.", "The gap in r²SCAN is typically 20 to 30% too narrow, by our tests."], "values": {"host_band_gap_eV": 3.88, "stable_charges": [0], "transition_levels": [], "formation_energy_with_fermi_level_at_valence_band_top_eV": {"+2": 0.96, "0": 0.01}, "formation_energy_with_fermi_level_in_mid_gap_eV": 0.01, "growth_for_these_energies": {"favours_the_defect": "most", "chemical_potentials_from_elements_at_0_K_eV": {"Mg": -1.39, "Zn": 0.0}, "in_equilibrium_with": ["the phases into which the crystal would decompose, in its place", "solid MgS from the Materials Project", "solid ZnS from the Materials Project"]}}, "structure": {"cell": {"a": 3.906, "b": 6.795, "c": 6.368}, "sites": [["Mg", "2a", 0, 0.1708, 0], ["Zn", "2b", 0.5, 0.336, 0.5], ["S", "2a", 0, 0.1737, 0.3853], ["S", "2b", 0.5, 0.3434, 0.8679]], "relaxed_in": "r²SCAN", "starting_structure": "a calculated one from the Alexandria database"}, "ground_state": {"method": "r²SCAN", "program": "our DFT code", "energy_above_hull_meV_per_atom": 26, "magnetic_order": "none"}, "notes_on_the_results": {"notes": ["Aligned by the mean electrostatic potential, HSE06's valence-band top lies 0.45 eV below r²SCAN's, and its conduction-band bottom 0.13 eV above r²SCAN's, whose gap is 3.30 eV with the supercell's settings. Unless it is said below, a deep level stays put while those edges move, so its depth changes by that edge's shift.", "The defect is neutral at every Fermi level, with no level in the gap. No positive state was found to be stable in the gap (though the crossing (+2/0) lies only 0.48 eV inside the valence band).", "At a charge of 0, it has 4 S at 2.44 Å, where Zn had 4 S at 2.35 Å.", "These energies put the crystal 26 meV per atom above its competing phases of other formulas, which is within the functional's error, so it is taken as level with them, which narrows the chemical potentials' range or fixes them."], "on_the_method": {"known_error": "This sort of defect wasn't checked systematically, but donors' levels deeper than 0.1 eV were 0.4 eV from measured ones on average, and anion vacancies' 0.6 eV; formation energies were 0.5 eV off for Schottky and Frenkel pairs, nearly all in halides, and a like calculation of neutral oxygen vacancies was 0.8 eV off."}}, "run_times": {"this_property": ["Our DFT code, r²SCAN single point (8 atoms, 54 k-points): 7 s on 4 vCPUs (AMD EPYC).", "Our DFT code, HSE06 single point with band energies (8 atoms, 45 k-points, bands at 1 k-point): 25 s on 16 vCPUs (AMD EPYC).", "Our DFT code, r²SCAN single point with band energies (8 atoms, 128 k-points, bands at 4 k-points): 10 s on 4 vCPUs (AMD EPYC).", "Our DFT code, r²SCAN DFPT Γ-point phonons, permittivity and Born charges with their ground state (8 atoms, 54 k-points, further k-points of its own for the field's response): 44 s on 16 vCPUs (Intel Xeon).", "pydefect, finite-size charge corrections, 17 runs: 2 to 5 s each on 4 vCPUs (AMD EPYC), summing to 55 s.", "Its runs, timed or not, include those on the perfect crystal, and any on an element, but not those behind its hull of competing phases."]}}